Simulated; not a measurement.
{"formula": "SrHAsO4·H2O", "space_group": "Pbca", "property": "elastic stiffness", "method": {"name": "r²SCAN, from the stresses under strains of about 1% with the atoms relaxed, at 0 K", "program": "dft", "known_error": "In our tests of r²SCAN on semiconductors and insulators without moments, the bulk modulus was typically 6% from the measured one (167 crystals), and the shear modulus 4%, mostly too high (57)."}, "notes": ["The constants are the independent ones, in Voigt's notation, with x along a and y in the plane of a and b.", "The first three moduli are a polycrystal's, as Hill's means of Reuss's and Voigt's bounds, and they give the sound speeds and the Debye temperature. The hydrostatic bulk modulus is a single crystal's, in the limit of zero pressure. The minimum conductivity is Cahill's estimate of what vibrations alone would carry in the same solid fully disordered, at high temperature, and isn't the crystal's.", "An elastically stable crystal can still have unstable vibrations.", "The remaining notes are on the crystal's structure and ground state.", "The gap in r²SCAN is typically 20 to 30% too narrow, by our tests."], "structure": {"cell": {"a": 7.465, "b": 8.442, "c": 14.212}, "sites": [["Sr", "8c", 0.1356, 0.1779, 0.0832], ["H", "8c", 0.055, 0.6681, 0.6223], ["H", "8c", 0.1025, 0.6021, 0.7222], ["H", "8c", 0.2271, 0.7523, 0.3052], ["As", "8c", 0.1443, 0.0532, 0.3872], ["O", "8c", 0.0136, 0.6591, 0.0566], ["O", "8c", 0.0749, 0.6198, 0.8421], ["O", "8c", 0.1386, 0.5982, 0.6556], ["O", "8c", 0.1716, 0.5417, 0.4535], ["O", "8c", 0.1975, 0.1612, 0.2847]], "relaxed_in": "r²SCAN", "starting_structure": "a measured one from the Crystallography Open Database"}, "values": {"bulk_modulus_GPa": 56.3, "shear_modulus_GPa": 25.4, "young_modulus_GPa": 66.3, "poisson_ratio": 0.3, "elastically_stable": true, "elastic_constants_GPa": {"C11": 95.0, "C12": 47.2, "C13": 30.7, "C22": 106, "C23": 40.1, "C33": 78.8, "C44": 33.0, "C55": 16.2, "C66": 28.2}, "density_g_per_cm3": 3.64, "hydrostatic_bulk_modulus_GPa": 55.3, "bulk_modulus_bounds_GPa": [55.3, 57.3], "shear_modulus_bounds_GPa": [24.6, 26.3], "universal_anisotropy_index": 0.38, "bulk_over_shear_modulus": 2.22, "young_moduli_along_x_y_z_GPa": [71.4, 73.4, 61.4], "linear_compressibilities_along_x_y_z_per_TPa": [6.01, 3.53, 8.55], "longitudinal_sound_speed_km_per_s": 4.98, "transverse_sound_speed_km_per_s": 2.64, "mean_sound_speed_km_per_s": 2.95, "debye_temperature_K": 393, "minimum_lattice_thermal_conductivity_W_per_m_K": 1.1}, "measured": ["Measured on SrHAsO4(H2O) (phase not stated): density 3.606 g/cm³ (288 K)."], "ground_state": {"method": "r²SCAN", "program": "dft", "energy_above_hull_meV_per_atom": 0, "magnetic_order": "none"}, "run_times": {"this_property": ["r²SCAN relaxation in a fixed cell for the elastic constants, 7 runs (80 atoms, 24 k-points): from 59 s (8 steps) to 2.0 min (7 steps) on 16 vCPUs (Intel Xeon), summing to 10 min."]}}